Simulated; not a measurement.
{"formula": "SrCaCr2O8", "space_group": "I-4m2", "property": "electronic permittivity and Born charges", "method": {"name": "HSE06 perturbation theory, with the ions held, on the structure from r²SCAN", "program": "dft", "known_error": "In our tests of HSE06 on 19 crystals without moments, the electronic permittivity was typically 2% from the measured one, and at worst 35% too low."}, "notes": ["The indices and the reflectance, at normal incidence, hold well below the gap and above the vibrations, and the polarisability is by Clausius and Mossotti's relation. A single permittivity is a mean over directions, and the single index and the reflectance follow from the mean electronic permittivity. The principal indices are listed lowest first, and the birefringence is their spread.", "Tensors have x along a and y in the plane of a and b, and a Born tensor is that of the atom at its site's listed position, with a row for each direction of the field. An element's sites are numbered in the structure's order.", "The structure's stability wasn't tested in HSE06.", "The remaining notes are on the crystal's structure and ground state.", "In a chromate or an alkali metal's vanadate, the gap in r²SCAN can be too wide, as four were by 15 to 23% in our tests."], "structure": {"cell": {"a": 7.393, "c": 6.391}, "sites": [["Sr", "2a", 0, 0, 0], ["Ca", "2c", 0, 0.5, 0.25], ["Cr", "2b", 0, 0, 0.5], ["Cr", "2d", 0, 0.5, 0.75], ["O", "8i", 0.1786, 0, 0.653], ["O", "8i", 0.3262, 0, 0.0911]], "relaxed_in": "r²SCAN", "starting_structure": "a calculated one from the Alexandria database"}, "values": {"electronic_permittivity": 3.15, "refractive_index": 1.78, "principal_refractive_indices": [1.741, 1.741, 1.844], "birefringence": 0.103, "reflectance_below_the_gap": 0.078, "electronic_polarisability_Å3_per_formula_unit": 17.4, "electronic_permittivity_tensor": [[3.03, 0, 0], [0, 3.03, 0], [0, 0, 3.4]], "born_charges_e": [{"site": "Sr", "mean": 2.88, "tensor": [[2.63, 0, 0], [0, 2.63, 0], [0, 0, 3.37]]}, {"site": "Ca", "mean": 2.89, "tensor": [[2.6, 0, 0], [0, 2.6, 0], [0, 0, 3.47]]}, {"site": "Cr1", "mean": 3.22, "tensor": [[3.12, 0, 0], [0, 3.12, 0], [0, 0, 3.43]]}, {"site": "Cr2", "mean": 3.34, "tensor": [[3.16, 0, 0], [0, 3.16, 0], [0, 0, 3.7]]}, {"site": "O1", "mean": -1.53, "tensor": [[-2.28, 0, -1.09], [0, -0.58, 0], [-1.05, 0, -1.73]]}, {"site": "O2", "mean": -1.55, "tensor": [[-2.29, 0, -1.17], [0, -0.6, 0], [-1.1, 0, -1.76]]}]}, "ground_state": {"method": "r²SCAN", "program": "dft", "energy_above_hull_meV_per_atom": 16, "magnetic_order": "none"}, "run_times": {"this_property": ["HSE06 single point (12 atoms, 3×3×3 k-mesh): 12 s on 16 vCPUs (AMD EPYC).", "HSE06 DFPT permittivity and Born charges with their ground state (12 atoms, 3×3×3 k-mesh, further k-points of its own for the field's response): 35 s on 16 vCPUs (AMD EPYC).", "Together these used 13 vCPU-minutes."]}}